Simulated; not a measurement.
{"formula": "IrCuZn3", "space_group": "C2/m", "property": "relaxed structure and formation energy", "method": {"name": "r²SCAN", "program": "dft", "known_error": "On alloys and other crystals with few anions or none in our tests, it missed measured formation enthalpies by 0.05 eV per atom and volumes by 1.5% on average. Its competing phases and elements may have used any of our builds. Put on one zero, their energies agreed within 0.13 meV per atom in nine of ten, but about one magnetic run in fifty ended in another state."}, "notes": ["A learned potential took the relaxation's first steps, and DFT finished it. No distortion of lower symmetry was looked for, except any that an order of spins or orbitals brings, so the crystal may be unstable against one.", "The values with spin–orbit coupling rest on a further run, with no atom moved. All the others leave it out.", "The hull is built from a list of measured and predicted phases of these elements, in the same method. Most of those were relaxed by a learned potential and then loosely by DFT, which in a few left the potential's cell as it was.", "In our tests the cohesive energies of 22 transition metals missed by 0.4 eV per atom on average, and a compound carries its elements' errors in proportion.", "The states at the Fermi level are averaged over about 0.1 eV.", "A label such as Zn1 counts that element's sites, in the structure's order.", "The formation energy is relative to fcc Ir, fcc Cu and hcp Zn.", "Our list of phases has no other structure of this formula, so none was compared."], "structure": {"cell": {"a": 12.38, "b": 4.249, "c": 5.155, "beta": 101.02}, "sites": [["Ir", "4i", 0.1896, 0, 0.1355], ["Cu", "4i", 0.4033, 0, 0.5801], ["Zn", "4i", 0.0024, 0, 0.7503], ["Zn", "4i", 0.205, 0, 0.6387], ["Zn", "4i", 0.3948, 0, 0.0835]], "relaxed_in": "r²SCAN", "before_relaxation": {"source": "a calculated one from the Alexandria database", "space_group": "C2/m", "cell": {"a": 12.564, "b": 4.314, "c": 5.225, "beta": 101.05}, "sites": [["Ir", "4i", 0.1887, 0, 0.1349], ["Cu", "4i", 0.4037, 0, 0.5822], ["Zn", "4i", 0.0026, 0, 0.7512], ["Zn", "4i", 0.2058, 0, 0.6391], ["Zn", "4i", 0.3934, 0, 0.0846]]}}, "values": {"formation_energy_eV_per_atom": -0.171, "energy_above_hull_meV_per_atom": 69, "cohesive_energy_eV_per_atom": 3.26, "band_gap_eV": 0.0, "states_at_fermi_level_per_eV_per_atom": 0.22, "unenhanced_sommerfeld_coefficient_mJ_per_K2_per_mol_of_atoms": 0.53, "density_g_per_cm3": 11.28, "volume_Å3_per_atom": 13.31, "magnetic_order": "none", "formation_energy_with_spin_orbit_eV_per_atom": -0.163, "band_gap_with_spin_orbit_eV": 0.0, "states_at_fermi_level_with_spin_orbit_per_eV_per_atom": 0.22, "dimensions_of_bonding": 3, "is_polar": false, "nearest_neighbours_Å": {"Cu–Zn": 2.53, "Ir–Zn": 2.54}, "neighbours": {"Ir": "9 Zn at 2.54 to 2.75 Å, 2 Cu at 2.94 Å and 2 Ir at 3.08 Å", "Cu": "8 Zn at 2.53 to 2.76 Å, 1 Cu at 2.68 Å and 2 Ir at 2.94 Å", "Zn1": "2 Cu at 2.53 Å, 6 Zn at 2.54 to 2.94 Å and 2 Ir at 2.56 and 2.75 Å", "Zn2": "3 Cu (1 at 2.53 and 2 at 2.65 Å), 4 Ir (1 at 2.56, 1 at 2.60 and 2 at 2.64 Å) and 7 Zn at 2.68 to 2.96 Å", "Zn3": "3 Ir (2 at 2.54 and 1 at 2.60 Å), 6 Zn (2 at 2.54 and 4 at 2.90 to 2.96 Å) and 3 Cu (1 at 2.54, 1 at 2.62 and 1 at 2.76 Å)"}, "lowest_mixture_of_other_formulas": [{"formula": "IrCu2Zn4", "space_group": "I4/mmm", "share_of_atoms": 0.538, "formation_energy_eV_per_atom": -0.211, "structure_is_from": "our own calculations"}, {"formula": "Ir4Zn9", "space_group": "I4/mmm", "share_of_atoms": 0.4, "formation_energy_eV_per_atom": -0.305, "structure_is_from": "our own calculations"}, {"formula": "Cu3Zn", "space_group": "Pm-3m", "share_of_atoms": 0.061, "formation_energy_eV_per_atom": -0.076, "structure_is_by_analogy": true}], "energy_above_that_mixture_meV_per_atom": 69}, "notes_on_the_results": {"notes": ["No lower state came from starting with parallel spins."]}, "run_times": {"relaxation_and_ground_state": ["The learned potential PET-MAD, first guess at the structure, which DFT may not use (10 atoms): 10 s on 4 vCPUs (AMD EPYC).", "r²SCAN single point, 2 runs (10 atoms): 9 s (270 k-points, light settings) and 23 s (100 k-points, spin-polarised) on 4 vCPUs.", "r²SCAN single point, 3 runs (10 atoms): from 12 s (270 k-points, spin-polarised, light settings) to 23 s (720 k-points) on 16 vCPUs (Intel Xeon), summing to 56 s.", "r²SCAN relaxation, 2 runs (10 atoms): 27 s (315 k-points, 7 steps) and 40 s (720 k-points, 4 steps) on 16 vCPUs (Intel Xeon).", "r²SCAN single point with band energies (10 atoms, 384 k-points, bands at 432 k-points): 11 s on 16 vCPUs (AMD EPYC).", "r²SCAN single point with density of states (10 atoms, 162 k-points, 1,296-point k-mesh for the density of states): 7 s on 16 vCPUs (AMD EPYC).", "r²SCAN+SOC single point with density of states (10 atoms, 162 k-points, 1,296-point k-mesh for the density of states): 46 s on 16 vCPUs (Intel Xeon).", "Together these used 53 vCPU-minutes."]}}